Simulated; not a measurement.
{"formula": "Ag2HgSnTeS3", "space_group": "Cm", "property": "refractive index and optical absorption", "method": {"name": "r²SCAN+rVV10 by independent particles, moved to HSE06's gap, without excitons, local fields, phonons or spin–orbit coupling", "program": "dft"}, "notes": ["The remaining notes are on the crystal's structure and ground state.", "The ground state's two gaps alone don't show whether spin–orbit coupling has inverted the bands.", "r²SCAN+rVV10 puts Cu's and Ag's filled d levels too high, so such a compound's gap is typically 0.6 to 1.1 eV too narrow, and can close."], "caution": "Some of these results are doubtful; see the notes after them.", "values": {"refractive_index_at_589_nm": null, "onset_of_direct_absorption_at_1_per_μm_eV": null}, "structure": {"cell": {"a": 8.442, "b": 8.134, "c": 7.342, "beta": 124.2}, "sites": [["Ag", "4b", 0, 0.2044, 0], ["Hg", "2a", 0.4563, 0, 0.4686], ["Sn", "2a", 0.9549, 0, 0.4647], ["Te", "2a", 0.3464, 0, 0.7571], ["S", "2a", 0.8304, 0, 0.6904], ["S", "4b", 0.3539, 0.2621, 0.2219]], "relaxed_in": "r²SCAN+rVV10", "starting_structure": "a calculated one from the Open Quantum Materials Database"}, "ground_state": {"method": "r²SCAN+rVV10", "program": "dft", "energy_above_hull_meV_per_atom": 49, "magnetic_order": "none"}, "notes_on_the_results": {"notes": ["The unshifted direct gap is under 0.15 eV. The dipoles grow as one over that gap, and a shift doesn't shrink them, so the absorption near the edge can be far too high. So none of the figures in these notes is given as a value.", "Optical spectrum by independent particles, in the DFT code with r²SCAN+rVV10, without excitons, local fields, phonons or spin–orbit coupling. Every transition is moved up by 0.55 eV, which makes the least direct gap 0.66 eV, as in HSE06. That is also its band gap.", "The transition across r²SCAN+rVV10's least direct gap, at Γ, is allowed: its Kane energy 2|p|²/m is 1.14 eV, as a mean over polarisations.", "Averaged over polarisations, absorption reaches 1 per μm (10⁴ cm⁻¹) at 0.68 eV, which is 0.02 eV above the band gap of 0.66 eV, and 10 per μm at 2.13 eV. At 589 nm (2.10 eV) it is 9.7 per μm.", "Some polarisation reaches 1 per μm at 0.66 eV, and at 1.06 eV all of them do, a spread of 0.40 eV. The first polarisation lies along b and the last at 20° from c, 90° apart.", "Up to 8 eV, the mean ε₂ has peaks of 7.6 at 4.6 eV and 7.9 at 6.7 eV.", "With the ions held, the mean permittivity is 8.67 in the static limit, for a long-wave index of 2.94 and a birefringence of 0.054. At 589 nm the mean refractive index is 3.03 (2.73 along b, 3.13 along a and 3.20 perpendicular to the ab plane), with a birefringence of 0.474. That photon's energy lies above the direct gap, so the index there is the real part of a complex one, and can change fast with the wavelength. The mean index rises by 0.1163 from 656 to 486 nm, for an Abbe number of 17.5, which doesn't count, since the crystal absorbs at or near those wavelengths.", "Sunlight (AM1.5G) offers 61.1 mA/cm² above the band gap of 0.66 eV, of which a film 500 nm thick on a mirror, with no reflection at its front, absorbs 58.0. With only the radiative loss of a perfect absorber with that gap, the film's efficiency would be 20.7%.", "The shift exceeds the gap that it corrects, so the strength of the absorption near the edge is uncertain. If p, d or f levels of Hg and Te form a band edge, spin–orbit coupling mixes them, which can shrink the spread between polarisations."], "on_the_method": {"known_error": "Our tests don't cover a spectrum that fails its checks."}}, "run_times": {"this_property": ["HSE06 single point with band energies, 2 runs (8 atoms, 75 k-points): 67 s (bands at 2 k-points) and 1.9 min (bands at 5 k-points) on 16 vCPUs (AMD EPYC).", "HSE06 single point (8 atoms, 75 k-points): 66 s on 16 vCPUs (AMD EPYC).", "r²SCAN+rVV10 single point with independent-particle optics, 2 runs (8 atoms, 144 k-points): 38 s (1 k-point for the optics, 11 empty bands) and 25 min (39 empty bands) on 4 vCPUs (AMD EPYC).", "Together these used 2.8 vCPU-hours."]}}